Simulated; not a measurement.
{"formula": "CdSiP2", "space_group": "I-42d", "property": "the elastic constants, and the bulk, shear and Young's moduli", "method": {"name": "small strains, starting from the crystal as relaxed in PBE", "program": "our DFT code", "run_in": "PBE", "as_run": ["Our DFT code strained the relaxed crystal, in PBE."], "in_general": "The cell is strained slightly along each independent direction, its atoms are relaxed, and the elastic constants are read from the stresses, in the ground state's own method and magnetic order. The moduli are Hill's means for a dense polycrystal at 0 K. They say how a perfect crystal gives at first, and nothing of when it yields or breaks. Our DFT code, VASP or ABINIT gives the forces and stresses, and our own scripts fit the constants to them. Outside our DFT code they also relax the atoms, and they correct VASP's stress for its cutoff."}, "notes": ["Our DFT code strained the relaxed crystal, in PBE."], "structure": {"cell": {"a": 5.725, "c": 10.578}, "sites": [["Cd", "4a", 0, 0, 0], ["Si", "4b", 0, 0, 0.5], ["P", "8d", 0.2956, 0.25, 0.125]], "relaxed_in": "PBE", "starting_structure": "a calculated one from the Open Quantum Materials Database"}, "values": {"bulk_modulus_in_GPa": 75, "shear_modulus_in_GPa": 39, "Young's_modulus_in_GPa": 100}, "notes_on_the_results": {"notes": ["Elastic constants in GPa (atoms relaxed under strains of about 1%, x along a and y in the plane of a and b): C₁₁ = 115, C₁₂ = 52.7, C₁₃ = 59.2, C₃₃ = 100, C₄₄ = 52.9, C₆₆ = 49.8.", "A polycrystal, by Hill's mean: bulk modulus 74.7 GPa, shear modulus 39.3 GPa, Young's modulus 100 GPa, Poisson's ratio 0.28."]}, "run_times": {"this_calculation": ["Our DFT code, PBE relaxation in a fixed cell for the elastic constants, 4 runs (8 atoms, 5×5×5 k-mesh, 5 steps): 22 to 43 s each on 4 vCPUs, summing to 2.0 min."]}}